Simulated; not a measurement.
{"formula": "WSe2", "space_group": "P6_3/mmc", "property": "a dopant's or impurity's charge states, levels and formation energy", "of": {"defect": "Rh on W's site"}, "series": ["Guests on W's site in WSe2 (P6_3/mmc)", "Rh on W's site in different crystals"], "results": {"r²SCAN+rVV10": {"method": {"name": "r²SCAN+rVV10 supercell at one k-point, searched from several starting structures in PBEsol, corrected for its size, and set against HSE06's band edges, with the energies of the states that are stable or nearly so from a larger supercell of 114 atoms at four k-points", "program": "VASP 6.6.1 for the supercells and the alignment of the band edges, and our DFT code for the host's permittivities, gap in HSE06 and competing phases, with our own scripts for the search, the relaxations and the size correction", "known_error": "As it's run here, against 33 measured levels of 4d and 5d metals on a site (21 in Si or Ge), this method was 0.18 eV off on average, or 14% of the gap (35% at worst), and mostly too high, where guessing mid-gap is 26% off. Any that it didn't find in the gap (5) count as at its edge. That passed our mark. The tests of the method as it's run here weren't blind: the calculation, and our rules for which values count, were refined after results on those cases had been seen, though nothing was fitted to them. Formation energies were checked only for 8 interstitial 3d metals in Si, and were 0.43 eV (16%) from measured ones on average, and mostly too low.", "formation_energies": "They are VASP's, all raised by 0.03 eV, which is our DFT code's difference from it on single points at a charge of 0, each with its own elements. That is because VASP's PAW files here are lighter."}, "values": {"host_band_gap_in_HSE06_eV": 1.5, "stable_charges": [1, 0, -1, -2], "further_charges_may_be_stable": true, "transition_levels": [{"charges": "+1/0", "above_valence_band_eV": 0.59, "below_conduction_band_eV": 0.91}, {"charges": "0/-1", "above_valence_band_eV": 0.79, "below_conduction_band_eV": 0.72}, {"charges": "-1/-2", "above_valence_band_eV": 1.29, "below_conduction_band_eV": 0.21}], "formation_energy_with_fermi_level_at_valence_band_top_eV": {"+1": 1.99, "0": 2.58, "-1": 3.37, "-2": 4.67, "-3": 6.35}, "formation_energy_with_fermi_level_in_mid_gap_eV": 2.58, "growth_for_these_energies": {"favours_the_defect": "most", "chemical_potentials_from_elements_at_0_K_eV": {"Rh": -0.5, "W": -0.76}, "in_equilibrium_with": ["solid RhSe₂ from the Materials Project"]}, "unpaired_electrons": {"+1": 0, "0": null, "-1": 0, "-2": 1}, "capture_of_a_carrier": {"check_of_the_relaxation_energy": {"method": "r²SCAN+rVV10 in VASP, on its own structures, corrected for each cell's size", "in_the_first_supercell_at_one_k_point_eV": 0.11, "in_114_atoms_with_four_k_points_eV": 0.07}, "charge_before": -1, "captures": "hole", "zero_phonon_line_eV": 0.78, "relaxation_energy_eV": 0.11, "mean_phonon_energy_meV": 15, "huang_rhys_factor": null, "classical_barrier_to_nonradiative_capture_eV": 1.1, "emission_peak_if_radiative_eV": 0.68, "emission_width_at_300_K_eV": 0.18}}, "bader_charges": {"method": "Bader's partition of r²SCAN+rVV10's density in our DFT code, on VASP's structures and spins, in units of e. They are usually much smaller than formal charges.", "by_the_cell's_charge": {"+2": {"guest": 0.19, "atom_that_it_replaces": 1.18, "nearest_neighbours": [{"element": "Se", "count": 6, "mean_charge": -0.36, "in_the_perfect_crystal": -0.59}]}, "+1": {"guest": 0.18, "atom_that_it_replaces": 1.18, "nearest_neighbours": [{"element": "Se", "count": 6, "mean_charge": -0.39, "in_the_perfect_crystal": -0.59}]}, "0": {"guest": 0.19, "atom_that_it_replaces": 1.18, "nearest_neighbours": [{"element": "Se", "count": 6, "mean_charge": -0.43, "in_the_perfect_crystal": -0.59}]}, "−1": {"guest": 0.1, "atom_that_it_replaces": 1.18, "nearest_neighbours": [{"element": "W", "count": 1, "mean_charge": 1.2, "in_the_perfect_crystal": 1.18}, {"element": "Se", "count": 5, "mean_charge": -0.48, "in_the_perfect_crystal": -0.59}]}, "−2": {"guest": 0.1, "atom_that_it_replaces": 1.18, "nearest_neighbours": [{"element": "W", "count": 2, "mean_charge": 1.2, "in_the_perfect_crystal": 1.18}, {"element": "Se", "count": 5, "mean_charge": -0.52, "in_the_perfect_crystal": -0.59}]}}}, "second_code": {"method": "Our DFT code repeated the stable states in r²SCAN+rVV10 as single points on VASP's structures and spins, with its own PAW files and its own energies of the elements. It then searched each for a lower electronic state, with the spin free and the atoms held. The structures, the band edges, any change in a larger supercell and any hydrogen-like estimate are taken from the first calculation, so those aren't checked.", "levels_above_valence_band": {"(+1/0)": {"VASP_eV": 0.59, "dft_eV": 0.6, "difference_as_percent_of_the_gap": 0.3}, "(0/−1)": {"VASP_eV": 0.79, "dft_eV": 0.78, "difference_as_percent_of_the_gap": -0.7}, "(−1/−2)": {"VASP_eV": 1.29, "dft_eV": 1.3, "difference_as_percent_of_the_gap": 0.3}}, "formation_energy_from_the_elements_in_mid_gap": {"VASP_eV": 2.82, "dft_eV": 2.85, "difference_as_percent": 1.2}, "search_by_charge": {"+2": "It found no state more than 0.05 eV lower.", "+1": "It found no state more than 0.05 eV lower.", "0": "It found no state more than 0.05 eV lower.", "−1": "It found no state more than 0.05 eV lower.", "−2": "It found no state more than 0.05 eV lower."}}, "g0w0": {"method": "Our DFT code ran G₀W₀ from r²SCAN, without spin–orbit coupling, on the host's own cell, with a k-mesh of 5×5×2, and on the defect's closed shells, with the supercell's 54 sites and one k-point. A closed shell's quasiparticle gives the level with the atoms held, and our own code corrects that for the cell's size, taking its charge as a point. It also adds the change that treating the layers as dielectric slabs makes to r²SCAN+rVV10's level in that cell. VASP's energy of the relaxation that follows is added where an electron leaves, and subtracted where one arrives. A level that takes several electrons at once is the mean of its steps. These levels weren't converged in the cell's size or checked against measurements, and a d or f level can depend strongly on the functional from which G₀W₀ starts.", "host's_gap_eV": 1.48, "levels": {"(+1/0)": {"r²SCAN+rVV10's_level_as_percent_of_HSE06's_gap": 40, "G₀W₀'s_level_above_its_valence_band_eV": 0.53, "as_percent_of_its_gap": 36, "steps": [{"from_charge": 1, "to_charge": 0, "G₀W₀'s_level_with_the_atoms_held_eV": 0.69, "r²SCAN+rVV10's_relaxation_energy_eV": 0.06, "change_in_a_larger_supercell_eV": -0.1}]}, "(0/−1)": {"r²SCAN+rVV10's_level_as_percent_of_HSE06's_gap": 52, "G₀W₀'s_level_above_its_valence_band_eV": 0.8, "as_percent_of_its_gap": 54, "steps": [{"from_charge": -1, "to_charge": 0, "G₀W₀'s_level_with_the_atoms_held_eV": 0.72, "r²SCAN+rVV10's_relaxation_energy_eV": 0.1, "change_in_a_larger_supercell_eV": -0.03}]}, "(−1/−2)": {"r²SCAN+rVV10's_level_as_percent_of_HSE06's_gap": 86, "G₀W₀'s_level_above_its_valence_band_eV": 1.36, "as_percent_of_its_gap": 92, "steps": [{"from_charge": -1, "to_charge": -2, "G₀W₀'s_level_with_the_atoms_held_eV": 1.57, "r²SCAN+rVV10's_relaxation_energy_eV": 0.09, "change_in_a_larger_supercell_eV": -0.11}]}}}}, "HSE06": {"method": {"name": "HSE06 supercell at one k-point, with the atoms relaxed from where r²SCAN+rVV10 left them after a search in PBEsol, and corrected for its size, with r²SCAN+rVV10's changes of energy in a larger supercell of 114 atoms at four k-points", "program": "Our DFT code, after the semilocal runs in VASP 6.6.1, with our own scripts for the search, the relaxations and the size correction", "known_error": "As it's run here, against 33 measured levels of 4d and 5d metals on a site (21 in Si or Ge), this method was 0.12 eV off on average, or 10% of the gap (32% at worst), and mostly too high, where guessing mid-gap is 26% off. Any that it didn't find in the gap (6) count as at its edge. That passed our mark. The tests of the method as it's run here weren't blind: the calculation, and our rules for which values count, were refined after results on those cases had been seen, though nothing was fitted to them."}, "values": {"host_band_gap_eV": 1.51, "stable_charges": [1, 0, -1, -2], "further_charges_may_be_stable": true, "transition_levels": [{"charges": "+1/0", "above_valence_band_eV": 0.54, "below_conduction_band_eV": 0.98}, {"charges": "0/-1", "above_valence_band_eV": 0.73, "below_conduction_band_eV": 0.79}, {"charges": "-1/-2", "above_valence_band_eV": 1.26, "below_conduction_band_eV": 0.25}]}}, "DD-RSH-CAM": {"method": {"name": "DD-RSH-CAM supercell at one k-point, with the atoms relaxed from where r²SCAN+rVV10 left them after a search in PBEsol, and corrected for its size, with r²SCAN+rVV10's changes of energy in a larger supercell of 114 atoms at four k-points", "program": "Our DFT code, after the semilocal runs in VASP 6.6.1, with our own scripts for the search, the relaxations and the size correction", "known_error": "As it's run here, against 31 measured levels of 4d and 5d metals on a site (21 in Si or Ge), this method was 0.17 eV off on average, or 13% of the gap (32% at worst), and mostly too high, where guessing mid-gap is 25% off. Any that it didn't find in the gap (6) count as at its edge. That passed our mark. It gave no value for 2 more. The tests of the method as it's run here weren't blind: the calculation, and our rules for which values count, were refined after results on those cases had been seen, though nothing was fitted to them."}, "values": {"host_band_gap_eV": 1.51, "stable_charges": [1, 0, -1, -2], "further_charges_may_be_stable": true, "transition_levels": [{"charges": "+1/0", "above_valence_band_eV": 0.53, "below_conduction_band_eV": 0.98}, {"charges": "0/-1", "above_valence_band_eV": 0.75, "below_conduction_band_eV": 0.76}, {"charges": "-1/-2", "above_valence_band_eV": 1.25, "below_conduction_band_eV": 0.26}]}}}, "agreement": "The functionals r²SCAN+rVV10, HSE06 and DD-RSH-CAM agree that this defect can turn positive (a donor level) or negative (an acceptor level), and that it is stable at a charge of +1, 0, −1 and −2. A level counts here however deep it is, and needn't dope the crystal. Further charges may be stable in each. Of the levels that can be compared, (0/−1) differs most: r²SCAN+rVV10, HSE06 and DD-RSH-CAM put it 53%, 48% and 50% of the way up their gaps, and differ by 5% of the gap. These results aren't independent: the hybrids start from r²SCAN+rVV10's structures and spins, or from each other's, and try no other charge, and r²SCAN+rVV10 takes HSE06's band edges.", "formation_energy_from_the_elements_in_mid_gap": {"about": "The guest comes from its element at 0 K, and any atom that it replaces returns to its own, so no compound limits their chemical potentials. The Fermi level is in the middle of HSE06's gap, and each method has its own lowest charge there. The elements have r²SCAN's structures and magnetic orders in each method, but for weak moments and moves worth under 0.05 eV, and any change that r²SCAN found in a larger supercell is added in each. Unless it's noted otherwise, the r²SCAN and rev-vdW-DF2 values are VASP's, shifted by our DFT code's difference from it on single points in r²SCAN. The HSE06 value comes from the same code and supercells as its levels, with no dispersion forces. The rev-vdW-DF2 value comes from single points in VASP on r²SCAN's structures and spins, at each charge within 0.5 eV of the lowest in r²SCAN. HSE06's and rev-vdW-DF2's formation energies haven't been checked against measurements. The charge in mid-gap is 0 in r²SCAN+rVV10, −1 in HSE06, 0 in rev-vdW-DF2. HSE06's value rests on elemental Rh and W, and a hybrid is poorly suited to a metal with partly filled d bands.", "r²SCAN+rVV10": {"program": "VASP, shifted towards our DFT code", "charge": 0, "energy_eV": 2.85}, "HSE06": {"program": "our DFT code", "charge": -1, "energy_eV": 2.63, "by_charge_with_fermi_level_at_valence_band_top_eV": {"+1": 2.12, "0": 2.66, "−1": 3.38, "−2": 4.64}}, "rev-vdW-DF2": {"program": "VASP, shifted towards our DFT code", "charge": 0, "energy_eV": 2.75}, "agreement": {"on_the_sign": "they agree", "spread_eV": 0.22, "spread_as_percent_of_the_mean_size": 8}}, "explaining_quantities": {"about": "These are for the first supercell, and the charges that came out stable, except those whose energy is only an estimate. Each functional relaxes from the last one's structure, and stops once it's predicted to gain under 8 meV more (16 in r²SCAN, after its first step), so distances may be a few hundredths of an Å off its own minimum, or still the last one's. One k-point can split bonds that should be equal, by as much as 6% for a soft centre in a narrow gap, and so a splitting of that size doesn't show a real distortion. A guest's move off its site may be false too. Orbitals are Kohn–Sham ones at the supercell's one k-point, which misses the band edges, and count from that functional's own valence-band top with no correction for the cell's charge, so they aren't transition levels. The nearest atoms needn't all be bonded.", "host_band_edges_on_r²SCAN+rVV10's_structure_with_the_mean_potentials_aligned": {"r²SCAN+rVV10": {"valence_band_top_eV": 0.0, "conduction_band_bottom_eV": 1.12}, "HSE06": {"valence_band_top_eV": -0.2, "conduction_band_bottom_eV": 1.3}}, "host_static_permittivity_in_r²SCAN_principal_values": [6.3, 14.6, 14.6], "r²SCAN+rVV10": {"moments_and_shares": "within VASP's atomic spheres", "nearest_atoms_of_the_replaced_atom_Å": {"Se": [2.52, 2.52, 2.53, 2.53, 2.53, 2.53]}, "by_charge": {"+2": {"is_settled": false, "no_atom_moved_in_this_functional": true, "nearest_atoms_Å": {"Se": [2.46, 2.46, 2.51, 2.51, 2.51, 2.52]}, "guest_off_its_site_Å": 0.18, "largest_move_of_a_host_atom_Å": 0.13, "the_cell's_moment_μB": 1, "moment_on_the_guest_μB": 0.09, "highest_filled_orbital": {"eV": -0.27, "percent_on_the_guest": 1}, "lowest_empty_orbital": {"eV": -0.09, "percent_on_the_guest": 11}}, "+1": {"nearest_atoms_Å": {"Se": [2.45, 2.46, 2.52, 2.52, 2.52, 2.52]}, "guest_off_its_site_Å": 0.24, "largest_move_of_a_host_atom_Å": 0.16, "the_cell's_moment_μB": 0, "highest_filled_orbital": {"eV": -0.14, "percent_on_the_guest": 11}, "lowest_empty_orbital": {"eV": 0.44, "percent_on_the_guest": 16}}, "0": {"is_settled": false, "no_atom_moved_in_this_functional": true, "nearest_atoms_Å": {"Se": [2.46, 2.46, 2.5, 2.5, 2.5, 2.51]}, "guest_off_its_site_Å": 0.26, "largest_move_of_a_host_atom_Å": 0.17, "the_cell's_moment_μB": 1, "moment_on_the_guest_μB": 0.14, "highest_filled_orbital": {"eV": 0.54, "percent_on_the_guest": 14}, "lowest_empty_orbital": {"eV": 0.82, "percent_on_the_guest": 16}}, "-1": {"nearest_atoms_Å": {"Se": [2.4, 2.42, 2.44, 2.48, 2.59], "W": [2.83, 2.96]}, "guest_off_its_site_Å": 0.6, "largest_move_of_a_host_atom_Å": 0.32, "the_cell's_moment_μB": 0, "highest_filled_orbital": {"eV": 0.53, "percent_on_the_guest": 14}, "lowest_empty_orbital": {"eV": 1.12, "percent_on_the_guest": 16}}, "-2": {"no_atom_moved_in_this_functional": true, "nearest_atoms_Å": {"Se": [2.4, 2.42, 2.44, 2.45, 2.58], "W": [2.82, 2.86]}, "guest_off_its_site_Å": 0.66, "largest_move_of_a_host_atom_Å": 0.37, "the_cell's_moment_μB": 1, "moment_on_the_guest_μB": 0.14, "highest_filled_orbital": {"eV": 1.02, "percent_on_the_guest": 14}, "lowest_empty_orbital": {"eV": 1.29, "percent_on_the_guest": 12}}}}, "HSE06": {"moments_and_shares": "Hirshfeld's and Voronoi's, in our DFT code", "nearest_atoms_of_the_replaced_atom_Å": {"Se": [2.52, 2.52, 2.52, 2.52, 2.52, 2.52]}, "by_charge": {"+2": {"is_settled": false, "nearest_atoms_Å": {"Se": [2.45, 2.45, 2.5, 2.5, 2.5, 2.51]}, "guest_off_its_site_Å": 0.18, "largest_move_of_a_host_atom_Å": 0.11, "the_cell's_moment_μB": 1, "moment_on_the_guest_μB": 0.08, "highest_filled_orbital": {"eV": -0.29, "percent_on_the_guest": 1}, "lowest_empty_orbital": {"eV": 0.15, "percent_on_the_guest": 10}}, "+1": {"nearest_atoms_Å": {"Se": [2.44, 2.44, 2.5, 2.51, 2.51, 2.51]}, "guest_off_its_site_Å": 0.26, "largest_move_of_a_host_atom_Å": 0.16, "the_cell's_moment_μB": 0, "highest_filled_orbital": {"eV": -0.24, "percent_on_the_guest": 5}, "lowest_empty_orbital": {"eV": 0.78, "percent_on_the_guest": 12}}, "0": {"nearest_atoms_Å": {"Se": [2.44, 2.44, 2.49, 2.49, 2.5, 2.5]}, "guest_off_its_site_Å": 0.26, "largest_move_of_a_host_atom_Å": 0.17, "the_cell's_moment_μB": 1, "moment_on_the_guest_μB": 0.12, "highest_filled_orbital": {"eV": 0.48, "percent_on_the_guest": 10}, "lowest_empty_orbital": {"eV": 1.23, "percent_on_the_guest": 12}}, "-1": {"nearest_atoms_Å": {"Se": [2.38, 2.41, 2.42, 2.46, 2.58], "W": [2.83, 2.97]}, "guest_off_its_site_Å": 0.61, "largest_move_of_a_host_atom_Å": 0.33, "the_cell's_moment_μB": 0, "highest_filled_orbital": {"eV": 0.46, "percent_on_the_guest": 8}, "lowest_empty_orbital": {"eV": 1.54, "percent_on_the_guest": 12}}, "-2": {"nearest_atoms_Å": {"Se": [2.39, 2.4, 2.42, 2.44, 2.59], "W": [2.81, 2.86]}, "guest_off_its_site_Å": 0.67, "largest_move_of_a_host_atom_Å": 0.36, "the_cell's_moment_μB": 1, "moment_on_the_guest_μB": 0.13, "highest_filled_orbital": {"eV": 1.04, "percent_on_the_guest": 10}, "lowest_empty_orbital": {"eV": 1.75, "percent_on_the_guest": 7}}}}, "DD-RSH-CAM": {"moments_and_shares": "Hirshfeld's and Voronoi's, in our DFT code", "nearest_atoms_of_the_replaced_atom_Å": {"Se": [2.52, 2.52, 2.52, 2.52, 2.52, 2.52]}, "by_charge": {"+2": {"is_settled": false, "nearest_atoms_Å": {"Se": [2.45, 2.45, 2.5, 2.5, 2.5, 2.51]}, "guest_off_its_site_Å": 0.18, "largest_move_of_a_host_atom_Å": 0.12, "the_cell's_moment_μB": 1, "moment_on_the_guest_μB": 0.08, "highest_filled_orbital": {"eV": -0.29, "percent_on_the_guest": 1}, "lowest_empty_orbital": {"eV": 0.22, "percent_on_the_guest": 8}}, "+1": {"nearest_atoms_Å": {"Se": [2.44, 2.44, 2.5, 2.5, 2.51, 2.51]}, "guest_off_its_site_Å": 0.25, "largest_move_of_a_host_atom_Å": 0.16, "the_cell's_moment_μB": 0, "highest_filled_orbital": {"eV": -0.21, "percent_on_the_guest": 5}, "lowest_empty_orbital": {"eV": 0.79, "percent_on_the_guest": 11}}, "0": {"nearest_atoms_Å": {"Se": [2.45, 2.45, 2.49, 2.49, 2.5, 2.5]}, "guest_off_its_site_Å": 0.26, "largest_move_of_a_host_atom_Å": 0.17, "the_cell's_moment_μB": 1, "moment_on_the_guest_μB": 0.12, "highest_filled_orbital": {"eV": 0.47, "percent_on_the_guest": 8}, "lowest_empty_orbital": {"eV": 1.22, "percent_on_the_guest": 11}}, "-1": {"nearest_atoms_Å": {"Se": [2.38, 2.41, 2.42, 2.46, 2.58], "W": [2.83, 2.97]}, "guest_off_its_site_Å": 0.61, "largest_move_of_a_host_atom_Å": 0.32, "the_cell's_moment_μB": 0, "highest_filled_orbital": {"eV": 0.48, "percent_on_the_guest": 7}, "lowest_empty_orbital": {"eV": 1.52, "percent_on_the_guest": 11}}, "-2": {"nearest_atoms_Å": {"Se": [2.39, 2.4, 2.43, 2.44, 2.59], "W": [2.82, 2.86]}, "guest_off_its_site_Å": 0.66, "largest_move_of_a_host_atom_Å": 0.35, "the_cell's_moment_μB": 1, "moment_on_the_guest_μB": 0.14, "highest_filled_orbital": {"eV": 1.0, "percent_on_the_guest": 8}, "lowest_empty_orbital": {"eV": 1.72, "percent_on_the_guest": 7}}}}}, "structure": {"host": {"relaxed_in": "r²SCAN+rVV10", "relaxed_by": "our DFT code", "cell": {"a": 3.3, "c": 13.151}, "sites": [["W", "2c", "1/3", "2/3", 0.25], ["Se", "4f", "1/3", "2/3", 0.6234]], "starting_structure": "a measured one from the Crystallography Open Database"}, "defect_in_r²SCAN+rVV10": {"supercell_vectors_Å": [[9.9, 0.0, 0.0], [4.95, 8.574, 0.0], [0.0, 0.0, 13.151]], "the_16_nearest_atoms_from_the_guest_by_charge_Å": {"+2, not settled": [["Se", -0.02, 1.82, 1.66], ["Se", -0.02, 1.82, -1.66], ["Se", -1.58, -1.13, -1.58], ["Se", -1.59, -1.14, 1.58], ["Se", 1.58, -1.15, -1.58], ["Se", 1.58, -1.16, 1.59], ["W", 1.63, 2.72, 0.0], ["W", -1.68, 2.75, 0.0], ["W", 3.29, -0.2, 0.0], ["W", -3.33, -0.19, 0.0], ["W", -1.66, -3.14, -0.01], ["W", 1.64, -3.17, 0.0], ["Se", 3.27, 1.71, -1.66], ["Se", 3.27, 1.71, 1.65], ["Se", -3.29, 1.72, 1.66], ["Se", -3.29, 1.71, -1.66]], "+1": [["Se", -0.06, 1.8, -1.67], ["Se", -0.06, 1.8, 1.67], ["Se", 1.54, -1.22, -1.58], ["Se", -1.59, -1.19, -1.56], ["Se", 1.54, -1.22, 1.58], ["Se", -1.59, -1.19, 1.56], ["W", 1.58, 2.69, 0.0], ["W", -1.71, 2.74, 0.0], ["W", 3.27, -0.27, 0.0], ["W", -3.37, -0.25, 0.0], ["W", 1.59, -3.26, 0.0], ["W", -1.67, -3.22, 0.0], ["Se", 3.23, 1.65, -1.65], ["Se", 3.23, 1.65, 1.65], ["Se", -3.31, 1.65, 1.66], ["Se", -3.31, 1.65, -1.65]], "0, not settled": [["Se", -0.06, 1.78, 1.69], ["Se", -0.06, 1.78, -1.69], ["Se", 1.54, -1.21, -1.55], ["Se", 1.54, -1.21, 1.55], ["Se", -1.59, -1.18, -1.53], ["Se", -1.59, -1.18, 1.53], ["W", 1.59, 2.65, 0.0], ["W", -1.72, 2.7, 0.0], ["W", 3.32, -0.31, 0.0], ["W", -3.43, -0.28, 0.0], ["W", 1.59, -3.26, 0.0], ["W", -1.67, -3.24, 0.0], ["Se", 3.23, 1.62, 1.64], ["Se", 3.23, 1.62, -1.64], ["Se", -3.32, 1.64, -1.65], ["Se", -3.32, 1.64, 1.65]], "-1": [["Se", 1.67, -0.58, -1.62], ["Se", 1.51, -0.48, 1.84], ["Se", -1.9, -0.39, -1.48], ["Se", -1.75, -0.25, 1.73], ["Se", -0.25, 2.28, -1.2], ["W", 1.57, -2.35, 0.16], ["W", -1.88, -2.28, 0.19], ["W", 3.1, 0.44, 0.19], ["Se", -0.26, 2.62, 2.07], ["Se", -0.2, -3.28, -1.44], ["W", -3.58, 0.62, 0.22], ["W", 1.37, 3.42, 0.3], ["Se", -0.19, -3.23, 1.83], ["W", -1.95, 3.4, 0.32], ["Se", 3.01, 2.43, -1.4], ["Se", 3.03, 2.39, 1.87]], "-2": [["Se", -1.86, -0.33, -1.49], ["Se", 1.79, -0.44, -1.57], ["Se", -1.7, -0.2, 1.74], ["Se", 1.62, -0.33, 1.8], ["Se", -0.1, 2.31, -1.15], ["W", 1.69, -2.25, 0.17], ["W", -1.8, -2.22, 0.19], ["W", 3.32, 0.58, 0.2], ["Se", -0.11, 2.68, 2.06], ["Se", -0.07, -3.18, -1.43], ["W", -3.51, 0.68, 0.21], ["Se", -0.06, -3.12, 1.83], ["W", 1.54, 3.53, 0.31], ["W", -1.8, 3.51, 0.33], ["Se", 3.17, 2.53, -1.39], ["Se", 3.2, 2.5, 1.88]]}}}, "notes": {"on all the methods": ["Charges from +3 to −3 were calculated, in a supercell of 54 atoms whose images lie 9.9 Å apart. There, at one mean-value k-point, away from Γ, VASP relaxed 107 defect structures with PBEsol, and then, with r²SCAN+rVV10, the best at each charge that the defect held. A relaxation stops, often at its first step in the second functional, once it is predicted to gain under 4 meV more in the first or 8 meV in the second (16 after its first step), and that gain is counted. One that runs out of steps may have up to 50 meV left. The size correction (after Kumagai and Oba) uses a static permittivity of 6.4 to 14.6 by axis. That correction takes the crystal as uniform, and served for the search's comparisons of sites, structures and spins in PBEsol and r²SCAN+rVV10, and for relaxation energies. For the formation energies and levels it was then replaced, in each functional and supercell, by a like correction for a Gaussian charge in a stack of dielectric slabs, one for each layer, with 0.7 Å of vacuum between them and the same overall permittivities. That includes a dipole across the nearest gap between layers, whose size was matched to the far atoms' potentials. None of the tests against measurements used the slabs. Of the structures in PBEsol, 64 began from random distortions, at charges of +2, +1, 0, −1, −2 and −3. Where PBEsol left other forms near the best there, the lowest few were relaxed in r²SCAN+rVV10 too. Last, seven in PBEsol began from the best structure of a nearby charge. That stage found no clearly lower state that is counted. Since the first supercell's size can decide between close structures, six more of them, at charges of +1, 0, −1 and −2, were relaxed in r²SCAN+rVV10 in a larger one too. No clearly lower state came of that.", "Only the nearest neighbours are listed, so longer bonds may be left out.", "Every value leaves out spin–orbit coupling, which in r²SCAN+rVV10 narrows the host's gap by 0.08 eV (7%).", "The host was relaxed with its symmetry kept. On a coarser k-mesh that both codes took, VASP's gap with the supercell's PAW files differs from our DFT code's in HSE06 by +0.019 eV (+1.3%), and in DD-RSH-CAM by +0.040 eV (+2.7%).", "DD-RSH-CAM's share of exact exchange comes from the electronic permittivity in r²SCAN, and wasn't made self-consistent. Fitted to the screening in the random-phase approximation on r²SCAN's bands, its inverse range is 1.36 Å⁻¹.", "The search can still miss a lower structure. In 91 settled defects of a random sample, twelve further random starting structures at each charge that they held lowered the least energy at some Fermi level by over 0.1 eV in 11, in r²SCAN's first supercell. The median of those falls was 0.4 eV (17% of the gap), and the largest 1.9 eV. Counting unstable charges too, 27 of 424 states fell by over 0.1 eV. This record's values include no such further random structures.", "To scale any error here, 0.1 eV is 6.7% of this crystal's gap in HSE06. The tests and other runs of ours that the methods' notes cite mostly used earlier builds of the programs."], "on r²SCAN+rVV10": ["Aligned by the mean electrostatic potential, HSE06's valence-band top lies 0.20 eV below r²SCAN+rVV10's, and its conduction-band bottom 0.18 eV above r²SCAN+rVV10's, whose gap is 1.12 eV with the supercell's settings. Unless it is said below, a deep level stays put while those edges move, so its depth changes by that edge's shift.", "With r²SCAN+rVV10, VASP also relaxed the states that are stable or nearly so in a larger supercell, of 114 atoms whose images lie 14.4 Å apart, and corrected them likewise. That changed their energies by +0.21 eV at +2, +0.30 eV at +1, +0.20 eV at 0, +0.17 eV at −1, +0.06 eV at −2 and −0.01 eV at −3. In that cell they and the perfect crystal were last relaxed with four k-points in place of one, which by itself changed their energies by up to 0.07 eV. The results include those changes, while the structures and the relaxation that follows a capture are the first cell's. Any other charge takes the change of the nearest one that was repeated. Counting from the valence-band top, the first cell alone gave (+2/+1) at 0.00 eV; (+1/0) at 0.69 eV; (0/−1) at 0.81 eV; (−1/−2) at 1.41 eV. Not all of that is settled. A still larger cell might move (−1/−2) and the formation energy by up to as much again, either way.", "Where one more hole or electron leaves the structure and the other spins much as they were, the number of such carriers that are taken to move with their band edge grows by at most one, and beyond the stable charges it doesn't fall. ", "At a charge of −1, it has 5 Se at 2.40 to 2.59 Å and 1 W at 2.83 Å, where W had 6 Se at 2.53 Å (of which 1 Se is now 3.35 Å away), and lies 0.6 Å off the site. At a charge of −2, with one unpaired electron and 69% of the atoms' spin on two W and one Rh, it has 5 Se at 2.40 to 2.58 Å and 2 W at 2.82 to 2.86 Å, where W had 6 Se at 2.53 Å (of which 1 Se is now 3.39 Å away), and lies 0.7 Å off the site. At a charge of 0, with one unpaired electron and 62% of the atoms' spin on two W and one Rh, it has 6 Se at 2.46 to 2.51 Å, where W had 6 Se at 2.53 Å, and lies 0.3 Å off the site. At a charge of +1, it has 6 Se at 2.45 to 2.52 Å, where W had 6 Se at 2.53 Å. At a charge of +2, with one unpaired electron and 58% of the atoms' spin on two W, it has 6 Se at 2.46 to 2.52 Å, where W had 6 Se at 2.53 Å.", "At a charge of −1 the defect can capture a hole from the valence-band top, which frees 0.78 eV. The atoms then move, by 7.4 amu^½ Å in mass-weighted distance, and give 0.11 eV to phonons, so the emission peaks at 0.68 eV. By the forces that set off that motion, the phonons' mean energy is 15 meV. That makes the band 0.09 eV wide at half its height in the cold, and 0.18 eV at 300 K. The two states' parabolas cross 1.1 eV up, which is the classical barrier to capture without light. Any error in HSE06's gap passes into these energies. Stiff modes rule the phonons' mean energy, and far softer ones the atoms' motion, so that Huang–Rhys factor can't be trusted. This isn't the light of a transition within Rh's own d or f shells, which wasn't calculated. In our tests of an earlier version of this method in GaN, emission peaks were 0.15 to 0.9 eV too low, or 4 to 26% of its gap.", "Each layer's mean position in its plane was held, since in a supercell one defect can make whole layers slide, as it couldn't in a large crystal. Where Rh has a partly filled d or f shell, its levels are less sure, since r²SCAN misplaces such a shell. The spin isn't settled, since in the first supercell, with three unpaired electrons the charge of 0 lies only about 0.09 eV higher than with one. That near the conduction-band bottom, and at so high a charge, (−1/−2) may not lie in the gap at all, given the error of the correction for the cell's size.", "At a charge of +2 the last hole lies on the host, is repelled by the defect, and is bound by less than the valence-band top moves from r²SCAN to HSE06, so that charge isn't counted. Whether a charge more positive than +1 is stable isn't known, since that turns on an energy that this method can't give.", "These numbers aren't settled, and are only for information. With the Fermi level at the valence-band top, the formation energy came out at 2.52 eV at a charge of +3 and 1.90 eV at +2. Counted from the valence-band top, the runs put the level (+2/+1) at 0.09 eV.", "The charge 0 is stable by only 0.10 eV, which is within this method's error, so it may not be stable at all.", "The chemical potentials rest on energies at 0 K in r²SCAN+rVV10, by our DFT code, of the elements, the host and any competing phases, each relaxed within its symmetry and searched for lower magnetic states in small cells. Those phases were picked from lists of known and predicted crystals by earlier calculations and learned potentials' estimates, so one may have been missed. Unmeasured cells that seem to be only the host with a little of the guest weren't counted.", "The formation energy depends only on the difference between the two chemical potentials, and other pairs may give the same."], "on HSE06": ["Our DFT code then relaxed the perfect cell and ten of the defect's structures in HSE06, on the same lattice but without dispersion forces. The perfect cell's atoms moved by up to 0.01 Å, which gained 0.03 eV, and the defect's structures were given the same moves beforehand. The valence-band top and the gap of 1.51 eV are HSE06's by our DFT code for the crystal's own cell, whose atoms were relaxed likewise, but on a k-mesh and with its symmetry kept. That widened the gap by 0.01 eV.", "A charge of +2 isn't counted, since in r²SCAN the last carrier at +2 lies on the host, and is repelled by the defect.", "At each structure's end our DFT code searched for a lower electronic state, with the net spin free. The atoms were held in that search, so it can miss a state that is lower only once they have moved. At a charge of +3 it found a state 0.09 eV lower, with a net moment of 0.0 μB, which isn't counted, since a carrier is in a band or a wide orbital there, which gains too much by exchange with itself in so small a cell.", "With r²SCAN+rVV10, VASP also relaxed the states that are stable or nearly so in a larger supercell, of 114 atoms whose images lie 14.4 Å apart, and corrected them likewise. That changed their energies by +0.21 eV at +2, +0.30 eV at +1, +0.20 eV at 0, +0.17 eV at −1, +0.06 eV at −2 and −0.01 eV at −3. In that cell they and the perfect crystal were last relaxed with four k-points in place of one, which by itself changed their energies by up to 0.07 eV. HSE06 wasn't run in that cell, and its energies at those charges are given the same changes. A still larger cell might move a level by up to as much again, either way. Any other charge takes the change of the nearest one that was repeated.", "As the Fermi level rises through the gap, the defect's charge seems to go from +2 to +1, then 0, then −1, then −2. (+2/+1) isn't settled, and came out 0.03 eV above the valence-band top and 1.48 eV below the conduction-band bottom. (+1/0) lies 0.54 eV above the valence-band top and 0.98 eV below the conduction-band bottom. (0/−1) lies 0.73 eV above the valence-band top and 0.79 eV below the conduction-band bottom. (−1/−2) lies 1.26 eV above the valence-band top and 0.25 eV below the conduction-band bottom.", "Counting from the valence-band top, the study from r²SCAN+rVV10's energies, in HSE06's gap of 1.50 eV on r²SCAN's structure, has (+2/+1) at 0.09 eV; (+1/0) at 0.59 eV; (0/−1) at 0.78 eV; (−1/−2) at 1.30 eV. Not all of that study's levels are settled.", "At a charge of −1, it has 5 Se at 2.38 to 2.58 Å and 1 W at 2.83 Å, where W had 6 Se at 2.52 Å (of which 1 Se is now 3.35 Å away), and lies 0.6 Å off the site. At a charge of 0, with one unpaired electron and 48% of the atoms' spin on two W, it has 6 Se at 2.44 to 2.50 Å, where W had 6 Se at 2.52 Å, and lies 0.3 Å off the site. At a charge of −2, with one unpaired electron and 52% of the atoms' spin on two W, it has 5 Se at 2.39 to 2.59 Å and 2 W at 2.81 to 2.86 Å, where W had 6 Se at 2.52 Å (of which 1 Se is now 3.39 Å away), and lies 0.7 Å off the site. At a charge of +1, it has 6 Se at 2.44 to 2.51 Å, where W had 6 Se at 2.52 Å, and lies 0.3 Å off the site. At a charge of +2, with one unpaired electron and 61% of the atoms' spin on two W, it has 6 Se at 2.45 to 2.51 Å, where W had 6 Se at 2.52 Å.", "The defect's own relaxation in HSE06 gained 0.01 eV at +3, 0.01 eV at +2, 0.02 eV at +1, 0.01 eV at 0, 0.01 eV at −1, 0.01 eV at −2 and 0.01 eV at −3.", "At a charge of 0 the defect can capture an electron from the conduction-band bottom, which frees 0.79 eV. Its luminescence isn't settled, since in one parabola the forces would account for under half of the relaxation within the cell (as where a bond forms or breaks, or more rarely where one k-point sets the two states' unlike orientations apart in energy). The atoms then move, by 7.5 amu^½ Å in mass-weighted distance. Any error in HSE06's gap passes into these energies. The two charges' structures weren't found in matching places and orientations, and copies that are alike in the crystal can differ in energy in this supercell at its one k-point. So the final state was relaxed again from its copy nearest the initial structure, and ended 0.18 eV higher.", "Each layer's mean position in its plane was held, since in a supercell one defect can make whole layers slide, as it couldn't in a large crystal. Where Rh has a partly filled d or f shell, its levels are less sure, since its starting structures and spins come from semilocal functionals, and a hybrid too can misplace such a shell. That near the valence-band top, and at so high a charge, (+2/+1) may not lie in the gap at all, given the error of the correction for the cell's size. That near the conduction-band bottom, and at so high a charge, (−1/−2) may not lie in the gap at all, given the error of the correction for the cell's size.", "The charge 0 is stable by only 0.09 eV, which is within this method's error, so it may not be stable at all."], "on DD-RSH-CAM": ["Our DFT code then relaxed the perfect cell and ten of the defect's structures in DD-RSH-CAM, on the same lattice but without dispersion forces. The perfect cell's atoms moved by up to 0.01 Å, which gained 0.02 eV, and the defect's structures were given the same moves beforehand. The valence-band top and the gap of 1.51 eV are DD-RSH-CAM's by our DFT code for the crystal's own cell, whose atoms were relaxed likewise, but on a k-mesh and with its symmetry kept. That widened the gap by 0.01 eV. DD-RSH-CAM's share of exact exchange falls from 100% at short range to 8% at long range, which is the inverse of the crystal's electronic permittivity, and is half way between at 0.4 Å. Where a band edge is made of d levels whose shell isn't full, DD-RSH-CAM's gap can be far too wide: by 1 to 3 eV in the monoxides from MnO to NiO (Liu et al., 2020, J. Phys.: Condens. Matter 32, 015502). In our tests it is 0.7 eV too wide in TiO₂, whose shell is empty, and in LiCoO₂, whose cobalt has no moment, it is 6.5 eV where HSE06 gives 4.2.", "A charge of +2 isn't counted, since in r²SCAN the last carrier at +2 lies on the host, and is repelled by the defect.", "At each structure's end our DFT code searched for a lower electronic state, with the net spin free. The atoms were held in that search, so it can miss a state that is lower only once they have moved. At a charge of +3 it found a state 0.06 eV lower, with a net moment of 0.0 μB, which isn't counted, since a carrier is in a band or a wide orbital there, which gains too much by exchange with itself in so small a cell.", "With r²SCAN+rVV10, VASP also relaxed the states that are stable or nearly so in a larger supercell, of 114 atoms whose images lie 14.4 Å apart, and corrected them likewise. That changed their energies by +0.21 eV at +2, +0.30 eV at +1, +0.20 eV at 0, +0.17 eV at −1, +0.06 eV at −2 and −0.01 eV at −3. In that cell they and the perfect crystal were last relaxed with four k-points in place of one, which by itself changed their energies by up to 0.07 eV. DD-RSH-CAM wasn't run in that cell, and its energies at those charges are given the same changes. A still larger cell might move a level by up to as much again, either way. Any other charge takes the change of the nearest one that was repeated.", "As the Fermi level rises through the gap, the defect's charge seems to go from +2 to +1, then 0, then −1, then −2. (+2/+1) isn't settled, and came out 0.05 eV above the valence-band top and 1.46 eV below the conduction-band bottom. (+1/0) lies 0.53 eV above the valence-band top and 0.98 eV below the conduction-band bottom. (0/−1) lies 0.75 eV above the valence-band top and 0.76 eV below the conduction-band bottom. (−1/−2) lies 1.25 eV above the valence-band top and 0.26 eV below the conduction-band bottom.", "Counting from the valence-band top, the study from r²SCAN+rVV10's energies, in HSE06's gap of 1.5 eV, has (+2/+1) at 0.09 eV; (+1/0) at 0.59 eV; (0/−1) at 0.78 eV; (−1/−2) at 1.30 eV. That puts (+2/+1) 1.41 eV, (+1/0) 0.91 eV, (0/−1) 0.72 eV and (−1/−2) 0.21 eV below HSE06's conduction-band bottom. Not all of that study's levels are settled.", "At a charge of −1, it has 5 Se at 2.38 to 2.58 Å and 1 W at 2.83 Å, where W had 6 Se at 2.52 Å (of which 1 Se is now 3.35 Å away), and lies 0.6 Å off the site. At a charge of 0, with one unpaired electron and 47% of the atoms' spin on two W, it has 6 Se at 2.45 to 2.50 Å, where W had 6 Se at 2.52 Å, and lies 0.3 Å off the site. At a charge of −2, with one unpaired electron and 52% of the atoms' spin on two W, it has 5 Se at 2.39 to 2.59 Å and 2 W at 2.82 to 2.86 Å, where W had 6 Se at 2.52 Å (of which 1 Se is now 3.38 Å away), and lies 0.7 Å off the site. At a charge of +1, it has 6 Se at 2.44 to 2.51 Å, where W had 6 Se at 2.52 Å. At a charge of +2, with one unpaired electron and 60% of the atoms' spin on two W, it has 6 Se at 2.45 to 2.51 Å, where W had 6 Se at 2.52 Å.", "The defect's own relaxation in DD-RSH-CAM gained 0.01 eV at +3, 0.01 eV at +2, 0.01 eV at +1, 0.01 eV at 0, 0.01 eV at −1, 0.01 eV at −2 and 0.01 eV at −3.", "At a charge of 0 the defect can capture an electron from the conduction-band bottom, which frees 0.76 eV. Its luminescence isn't settled, since in one parabola the forces would account for under half of the relaxation within the cell (as where a bond forms or breaks, or more rarely where one k-point sets the two states' unlike orientations apart in energy). The atoms then move, by 7.5 amu^½ Å in mass-weighted distance. Any error in DD-RSH-CAM's gap passes into these energies. The two charges' structures weren't found in matching places and orientations, and copies that are alike in the crystal can differ in energy in this supercell at its one k-point. So the final state was relaxed again from its copy nearest the initial structure, and ended 0.16 eV higher.", "Each layer's mean position in its plane was held, since in a supercell one defect can make whole layers slide, as it couldn't in a large crystal. Where Rh has a partly filled d or f shell, its levels are less sure, since its starting structures and spins come from semilocal functionals, and a hybrid too can misplace such a shell. That near the valence-band top, and at so high a charge, (+2/+1) may not lie in the gap at all, given the error of the correction for the cell's size. That near the conduction-band bottom, and at so high a charge, (−1/−2) may not lie in the gap at all, given the error of the correction for the cell's size.", "The charge 0 is stable by only 0.11 eV, which is within this method's error, so it may not be stable at all."]}, "run_times": ["HSE06 single point, with a search for lower states, in our DFT code (54 atoms): 324 s on 8 vCPUs (AMD EPYC).", "HSE06 relaxation, with a search for lower states, in our DFT code, 11 runs (54 atoms): 204 to 2,092 s each on 8 vCPUs (AMD EPYC, Intel Xeon).", "HSE06 band edges of the host in our DFT code, 2 runs (6 atoms): 7 to 9 s each on 16 vCPUs (AMD EPYC).", "HSE06 relaxation of the host's own cell in our DFT code (6 atoms): 26 s on 8 vCPUs (Intel Xeon).", "DD-RSH-CAM single point, with a search for lower states, in our DFT code (54 atoms): 507 s on 8 vCPUs (AMD EPYC).", "DD-RSH-CAM relaxation, with a search for lower states, in our DFT code, 11 runs (54 atoms): 276 to 3,296 s each on 8 vCPUs (AMD EPYC, Intel Xeon).", "DD-RSH-CAM band edges of the host in our DFT code, 2 runs (6 atoms): 6 to 12 s each on 16 vCPUs (AMD EPYC).", "DD-RSH-CAM relaxation of the host's own cell in our DFT code (6 atoms): 17 s on 8 vCPUs (Intel Xeon).", "HSE06 single point, with a search for lower states, in our DFT code (54 atoms): 20 s on one H100.", "HSE06 relaxation, with a search for lower states, in our DFT code (54 atoms): 31 s on one H100.", "DD-RSH-CAM single point, with a search for lower states, in our DFT code (54 atoms): 14 s on one H100.", "DD-RSH-CAM relaxation, with a search for lower states, in our DFT code (54 atoms): 31 s on one H100.", "HSE06 single point of a reference in our DFT code, 2 runs (1 atoms): 16 to 29 s each on 8 vCPUs (AMD EPYC, Intel Xeon).", "r²SCAN+rVV10 single point, with a search for lower states, in our DFT code, 6 runs (54 atoms): 89 to 241 s each on 8 vCPUs (AMD EPYC, AMD EPYC 9755, Intel Xeon).", "r²SCAN+rVV10 single point of a reference in our DFT code, 2 runs (1 atoms): 3 s each on 8 vCPUs (AMD EPYC).", "G₀W₀ of the host in our DFT code (6 atoms): 12 s on 16 vCPUs (AMD EPYC).", "G₀W₀ of a doped supercell in our DFT code, 2 runs (54 atoms): 95 to 99 s each on 16 vCPUs (AMD EPYC)."]}